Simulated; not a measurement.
{"formula": "K(H3PO4)(H2PO4)", "space_group": "P2_1/c", "property": "Bader charges", "method": {"name": "r²SCAN, with Bader's analysis of the density", "program": "our DFT code", "known_error": "In our tests on over 100 crystals, our DFT code's and VASP's mean charges of an element differed by 0.01 e in the median, and by about 0.3 e at most, in perchlorates, where our DFT code's match a calculation with all the electrons."}, "notes": ["Sites are numbered by element in the order of the structure's list, and are given only where an element's atoms differ by 0.05 e or more.", "A Bader charge is not an oxidation state: in a salt it's usually smaller, and in an alloy it also counts how the atoms share the space.", "Our own script averages the atoms' charges, and gives any maximum of the density on a bond between two like atoms of a non-metal or metalloid to those atoms.", "The remaining notes are on the crystal's structure and ground state.", "The gap in r²SCAN is typically 20 to 30% too narrow, by our tests."], "structure": {"cell": {"a": 7.86, "b": 10.654, "c": 9.596, "beta": 114.74}, "sites": [["K", "4e", 0.2141, 0.1262, 0.1349], ["H", "4e", 0.0215, 0.708, 0.6773], ["H", "4e", 0.1247, 0.0301, 0.4504], ["H", "4e", 0.3036, 0.581, 0.3688], ["H", "4e", 0.4379, 0.077, 0.694], ["H", "4e", 0.4307, 0.7444, 0.0194], ["P", "4e", 0.1171, 0.068, 0.7285], ["P", "4e", 0.3475, 0.7221, 0.711], ["O", "4e", 0.0727, 0.4953, 0.8386], ["O", "4e", 0.0842, 0.1999, 0.7788], ["O", "4e", 0.1408, 0.7113, 0.6093], ["O", "4e", 0.2079, 0.0764, 0.6184], ["O", "4e", 0.243, 0.4996, 0.3816], ["O", "4e", 0.4008, 0.7023, 0.3575], ["O", "4e", 0.4233, 0.5835, 0.7513], ["O", "4e", 0.4571, 0.7137, 0.1257]], "relaxed_in": "r²SCAN", "starting_structure": "a calculated one from the Materials Project"}, "values": {"mean_charges_e": {"K": 0.91, "H": 0.67, "P": 3.88, "O": -1.5}, "charges_of_unlike_sites_e": {"O1": -1.49, "O2": -1.51, "O3": -1.53, "O4": -1.54, "O5": -1.49, "O6": -1.53, "O7": -1.47, "O8": -1.48}, "mean_basin_volumes_Å3": {"K": 20.4, "H": 1.3, "P": 2.8, "O": 18.1}}, "ground_state": {"method": "r²SCAN", "program": "our DFT code", "energy_above_hull_meV_per_atom": 0, "magnetic_order": "none"}, "notes_on_the_results": {"notes": ["The basins leave out 3% of the cell, where the density is under 0.001 electrons per bohr³."]}, "run_times": {"this_property": ["Our DFT code, r²SCAN single point with Bader charges (64 atoms, 60 k-points): 36 s on 16 vCPUs (AMD EPYC)."]}}